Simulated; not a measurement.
{"material": "A free film of antipolar orthorhombic (Pbca) ZrO2 with (010) faces, 6 layers of cations thick, with its lattice free, bare", "series": ["A free film of antipolar orthorhombic (Pbca) ZrO2 with (010) faces, 6 layers of cations thick, bare. What changes is the strain.", "A free film of ZrO2 with faces that come from the fluorite cube's {100}, 6 layers of cations thick, with its lattice free, bare. What changes is the phase and its face.", "A free film of a compound in the phase antipolar orthorhombic (Pbca) with (010) faces, 6 layers of cations thick, with its lattice free, bare. What changes is the compound."], "method": "Plane-wave PAW DFT in VASP 6.6.1, with static nuclei and a 600 eV cutoff, on a neutral periodic film of Zr24O48 with 14 Å of vacuum and a dipole correction. It was cut from the crystal's r²SCAN+rVV10 structure (indexed on a cell of 10.068, 5.263 and 5.085 Å at 90.0°, 90.0° and 90.0°), with a face of 5.085 × 10.068 Å at 90.0°. Energies are on a 2×1 k-mesh that is shifted off Γ. Levels are on a 2×2 one with Γ, which can miss a band's edge, and so are HSE06's energies, as differences from r²SCAN+rVV10's. One-shot HSE06 is HSE06's energy and levels on r²SCAN+rVV10's orbitals, without self-consistency. There is no vibrational energy, substrate or electrode. It began as the film that was found at that lattice with the help of the learned potential PET-MAD, whose search is in its own record, and r²SCAN+rVV10 then relaxed its atoms and its face's cell, with steps from PET-MAD. Areas are those before that, and its bonds are compared with the crystal's with that strain undone. Every atom was free, with no symmetry. The other functionals' values are single points on that structure and on its crystal's. By our own marks, a film keeps its phase if at most a twentieth of its middle layers' bonds break, as few are new, and as vectors they lie within 0.35 Å of the crystal's on average. A bond that moves by over 1.2 Å counts as broken.", "known_errors": ["r²SCAN+rVV10's bare surface energies, as means over Wulff shapes, against 17 measured on oxides, nearly all by calorimetry on powders: 28% off on average (our mark is 25%), and 7 are too large in size; the changes between them are 79% off (mark 50%), and 37 of 49 go the right way. This missed our marks. The measurements disagree too: monoclinic ZrO2 has 3.45 J/m² by its heat of solution (Radha et al., 2009), and 1.93 by that of adsorbing water (Drazin and Castro, 2015).", "r²SCAN+rVV10's shifts of the outer atoms, against 18 from diffraction on TiO2, Al2O3, MgO and ZnO: 64% off on average (our mark is 40%), and 12 are too large in size; 16 of 18 have the right sign. This missed our marks.", "The crystals' ionisation energies in HSE06, one-shot or self-consistent, against 9 from photoemission on oxides and GaN: 7% off on average (our mark is 10%), and 3 are too large in size; the changes between them are 71% off (mark 50%), and 24 of 27 go the right way. This missed our marks.", "A search with twice the effort, from another seed, found a lower form, by over 0.02 J/m², in 0 of 40 bare films that keep their phase. The largest gain was 0.00 J/m², or 0% of their mean surface energy.", "The records give the forms so found, but a film with no such start may have missed as much.", "In PBEsol, Quantum ESPRESSO's energies for each area differ from VASP's by 1.1% on average, in 82 of our bare films.", "On average over the 319 of our bare ZrO2 films that had both, one-shot HSE06 differs from self-consistent HSE06 by 0.2% in the energy for each area, +0.05 eV (+0.6%) in the ionisation energy and +0.12 eV (+2.4%) in the gap."], "doubts": ["Some of these results are doubtful; see the notes after them."], "thickness_at_the_crystal's_density_nm": 1.58, "r²SCAN+rVV10_phase": "Of the 84 bonds that its middle has as cut, it has broken 0, and it has made 0 new. As vectors they lie 0.08 Å from the crystal's. The coordination there is 6.8. So it keeps its phase.", "energies": {"about": "The film's energy over that of its crystal, for the area of its two faces, so it's their mean.", "surface_energy_J_per_m2": {"r²SCAN+rVV10": 1.938, "r²SCAN": 1.667, "PBEsol": 1.554, "LDA": 1.824, "one-shot HSE06": 1.51, "spread_as_percent_of_the_main_value": 22}, "the_compound's_usual_phase": "monoclinic (P2₁/c)", "the_film's_energy_over_that_phase's_crystal_meV_per_cation": {"r²SCAN+rVV10": 537.0, "r²SCAN": 483.7, "PBEsol": 454.9, "LDA": 512.1, "one-shot HSE06": 456.6}, "its_own_crystal's_part_of_that_meV_per_cation": {"r²SCAN+rVV10": 21.0, "r²SCAN": 39.8, "PBEsol": 41.0, "LDA": 26.4, "one-shot HSE06": 54.5}}, "r²SCAN+rVV10_stress": {"principal_strains_percent": [1.53, 0.42], "energy_gained_by_freeing_the_lattice_meV_per_cation": 10.2}, "levels_eV": {"the_top's_vacuum_over_the_bottom's": {"r²SCAN+rVV10": 0.0, "r²SCAN": 0.0, "PBEsol": 0.0, "LDA": 0.0}, "about_the_edges": "Against the vacuum beside each face. The film's own edges are its last filled and first empty levels, wherever in the film they lie. The crystal's edges are those of the bulk, placed by the mean potential at the middle layers' cations, so they leave out surface states and confinement.", "the_film's_own_edges": {"r²SCAN+rVV10": {"top": {"ionisation_energy": 8.13, "electron_affinity": 4.5}, "bottom": {"ionisation_energy": 8.13, "electron_affinity": 4.5}, "gap": 3.63}, "one-shot HSE06": {"top": {"ionisation_energy": 8.89, "electron_affinity": 4.04}, "bottom": {"ionisation_energy": 8.89, "electron_affinity": 4.04}, "gap": 4.86}}, "the_crystal's_edges": {"r²SCAN+rVV10": {"top": {"ionisation_energy": 8.95, "electron_affinity": 4.6}, "bottom": {"ionisation_energy": 8.95, "electron_affinity": 4.6}, "gap": 4.36}, "one-shot HSE06": {"top": {"ionisation_energy": 9.7, "electron_affinity": 4.13}, "bottom": {"ionisation_energy": 9.7, "electron_affinity": 4.13}, "gap": 5.57}}}, "r²SCAN+rVV10_structure": {"about": "Coordinations are Hoppe's effective ones, with their weighted bond lengths. An anion's charge is Bader's, with its hydrogens'. A face's anions are those down to 1.2 Å under its outer layer of cations.", "space_group_within_0.05_A": "Pca2_1", "its_cut_leaves_two_like_faces": true, "the_crystal": {"coordination": 6.8, "bond_A": 2.151, "bader_charge_e": 2.68, "anions": ["8 O on 3 cations at 2.12 Å, -1.33 e", "8 O on 4 cations at 2.19 Å, -1.35 e"]}, "layers_of_cations_from_the_top": {"coordination": [5.1, 6.7, 6.8, 6.8, 6.7, 5.1], "bond_A": [2.066, 2.149, 2.157, 2.157, 2.149, 2.066], "bader_charge_e": [2.59, 2.68, 2.68, 2.68, 2.68, 2.59]}, "spacings_between_them_A": [2.508, 2.625, 2.621, 2.625, 2.508], "their_changes_from_the_crystal's_percent": [-4.7, -0.3, -0.4, -0.3, -4.7], "each_face's_anions_and_any_foreign_ones_inside": {"top": ["4 O on 2 cations at 1.97 Å, -1.22 e", "2 O on 3 cations at 2.11 Å, -1.34 e", "2 O on 4 cations at 2.28 Å, -1.39 e"], "bottom": ["4 O on 2 cations at 1.97 Å, -1.22 e", "2 O on 3 cations at 2.11 Å, -1.34 e", "2 O on 4 cations at 2.28 Å, -1.39 e"]}, "cell_A": [[5.107, 0.0, 0.0], [0.001, 10.222, 0.0], [0.0, 0.0, 29.1]], "fractional_positions": {"O": "0.9847 0.4886 0.7598; 0.5181 0.9888 0.7598; 0.9774 0.2178 0.7575; 0.5260 0.7179 0.7575; 0.4348 0.2176 0.6997; 0.0684 0.7175 0.6997; 0.0262 0.9844 0.6864; 0.4770 0.4845 0.6863; 0.9753 0.4855 0.6717; 0.5278 0.9856 0.6717; 0.9368 0.2376 0.6657; 0.5662 0.7376 0.6657; 0.3816 0.2883 0.6107; 0.1214 0.7883 0.6107; 0.0059 0.0256 0.5898; 0.4969 0.5256 0.5898; 0.9970 0.5218 0.5893; 0.5057 0.0218 0.5893; 0.8772 0.2869 0.5696; 0.6256 0.7869 0.5696; 0.3771 0.2133 0.5214; 0.1255 0.7133 0.5214; 0.9990 0.9790 0.5032; 0.5035 0.4790 0.5032; 0.0034 0.4790 0.4969; 0.4991 0.9790 0.4968; 0.6254 0.7132 0.4786; 0.8772 0.2132 0.4786; 0.3772 0.2866 0.4304; 0.1254 0.7866 0.4304; 0.0058 0.0215 0.4107; 0.4969 0.5216 0.4107; 0.9969 0.5251 0.4102; 0.5058 0.0251 0.4102; 0.6214 0.7878 0.3893; 0.8813 0.2878 0.3893; 0.0660 0.7368 0.3343; 0.4363 0.2368 0.3343; 0.0272 0.9847 0.3283; 0.4754 0.4846 0.3283; 0.9769 0.4835 0.3138; 0.5257 0.9835 0.3137; 0.5678 0.7166 0.3004; 0.9344 0.2166 0.3003; 0.0248 0.7165 0.2425; 0.4772 0.2166 0.2425; 0.0183 0.9873 0.2402; 0.4838 0.4874 0.2402", "Zr": "0.7413 0.1042 0.7234; 0.7619 0.6042 0.7233; 0.1467 0.3529 0.7195; 0.3564 0.8529 0.7195; 0.2455 0.6150 0.6429; 0.2574 0.1151 0.6429; 0.7342 0.3846 0.6276; 0.7686 0.8845 0.6275; 0.2462 0.3857 0.5512; 0.2565 0.8857 0.5512; 0.7473 0.1169 0.5389; 0.7554 0.6169 0.5389; 0.2553 0.6167 0.4611; 0.2472 0.1167 0.4611; 0.7461 0.3855 0.4488; 0.7565 0.8855 0.4488; 0.2340 0.3841 0.3724; 0.2686 0.8841 0.3724; 0.7573 0.1145 0.3571; 0.7452 0.6144 0.3571; 0.8560 0.8518 0.2806; 0.6462 0.3518 0.2805; 0.2614 0.6031 0.2767; 0.2410 0.1030 0.2767"}}, "notes_on_the_results": {"doubts": ["It isn't the lowest form, as even at the crystal's own lattice a film that we count as having left this phase lies 0.01 J/m² lower in r²SCAN+rVV10."]}, "run_times": ["a crystal's r²SCAN+rVV10 relaxation in VASP, with steps from PET-MAD, 2 runs (12 to 24 atoms): 274 to 554 s each on 16 vCPUs (AMD EPYC).", "a search of the faces with the learned potential PET-MAD, 5 runs (72 atoms): 163 to 750 s each on 16 vCPUs (AMD EPYC, Intel Xeon).", "a film's r²SCAN+rVV10 relaxation in VASP, with steps from PET-MAD, 5 runs (72 atoms): 722 to 1,240 s each on 16 vCPUs (AMD EPYC).", "relaxations with the learned potential PET-MAD, 3 runs (72 atoms): 53 to 71 s each on 8 vCPUs (AMD EPYC, Intel Xeon).", "a film's single points in VASP, in r²SCAN+rVV10, r²SCAN, PBEsol and the LDA, with Bader's charges by critic2 (72 atoms): 1,708 s on 16 vCPUs (AMD EPYC).", "a film's one-shot HSE06 single point in VASP, after one in r²SCAN+rVV10 (72 atoms): 1,287 s on 32 vCPUs (AMD EPYC).", "a crystal's single points in VASP, in r²SCAN+rVV10, r²SCAN, PBEsol and the LDA, with Bader's charges by critic2 (24 atoms): 484 s on 8 vCPUs (AMD EPYC).", "a crystal's one-shot HSE06 single point in VASP, after one in r²SCAN+rVV10, 2 runs (24 atoms): 330 to 355 s each on 16 vCPUs (AMD EPYC).", "a crystal's single points in VASP, in r²SCAN+rVV10, r²SCAN, PBEsol and the LDA, with Bader's charges by critic2, 2 runs (12 to 24 atoms): 179 to 523 s each on 16 vCPUs (AMD EPYC).", "a crystal's one-shot HSE06 single point in VASP, after one in r²SCAN+rVV10 (12 atoms): 197 s on 8 vCPUs (AMD EPYC)."]}